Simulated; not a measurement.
{"formula": "Bi9Si6O26", "space_group": "P1", "property": "band gap and magnetic moments under pressure", "method": {"name": "r²SCAN, from cells of slightly less and more volume with the shape and atoms relaxed, at 0 K", "program": "dft", "known_error": "In our tests of r²SCAN on nine mostly stiff crystals without moments, the gap's dE/d ln V was on average 1.0 eV from the measured one and its dE/dP 7 meV per GPa, though a soft crystal's error per GPa can be many times that, and those tests say nothing of a magnet's slopes."}, "notes": ["The slopes leave out spin–orbit coupling, which can change them.", "The remaining notes are on the crystal's structure and ground state.", "Where the moments lie on non-metals, the gap in r²SCAN can be far narrower than a hybrid functional's.", "r²SCAN can choose the wrong magnetic order, or give one to a crystal that really has none."], "caution": "Some of these results are doubtful; see the notes after them.", "values": {"gap_slope_with_pressure_meV_per_GPa": null, "gap_slope_with_log_volume_eV": null, "least_direct_gap_slope_with_log_volume_eV": null, "log_moment_slope_with_log_volume": null, "hydrostatic_bulk_modulus_GPa": null}, "structure": {"cell": {"a": 7.26, "b": 9.574, "c": 9.589, "alpha": 60.84, "beta": 89.55, "gamma": 89.45}, "sites": [["Bi", "1a", 0, 0, 0], ["Bi", "1a", 0.0021, 0.4559, 0.7527], ["Bi", "1a", 0.1816, 0.8718, 0.6765], ["Bi", "1a", 0.475, 0.9648, 0.2284], ["Bi", "1a", 0.4817, 0.4635, 0.9967], ["Bi", "1a", 0.4876, 0.2439, 0.7264], ["Bi", "1a", 0.6657, 0.8974, 0.6462], ["Bi", "1a", 0.7484, 0.5526, 0.3221], ["Bi", "1a", 0.9933, 0.2293, 0.2239], ["Si", "1a", 0.4393, 0.243, 0.3638], ["Si", "1a", 0.4446, 0.6041, 0.583], ["Si", "1a", 0.4477, 0.8232, 0.01], ["Si", "1a", 0.939, 0.6282, 0.961], ["Si", "1a", 0.9406, 0.843, 0.3883], ["Si", "1a", 0.945, 0.1964, 0.6075], ["O", "1a", 0.0014, 0.0908, 0.5199], ["O", "1a", 0.0021, 0.7541, 0.5763], ["O", "1a", 0.0406, 0.2407, 0.9873], ["O", "1a", 0.0864, 0.9861, 0.2818], ["O", "1a", 0.0921, 0.1525, 0.7523], ["O", "1a", 0.1125, 0.5698, 0.888], ["O", "1a", 0.2729, 0.2858, 0.2342], ["O", "1a", 0.2781, 0.912, 0.0535], ["O", "1a", 0.2853, 0.4678, 0.6785], ["O", "1a", 0.4166, 0.7197, 0.3957], ["O", "1a", 0.4293, 0.3281, 0.4737], ["O", "1a", 0.4319, 0.6344, 0.0761], ["O", "1a", 0.447, 0.0479, 0.4791], ["O", "1a", 0.4578, 0.7092, 0.6764], ["O", "1a", 0.4606, 0.9173, 0.8146], ["O", "1a", 0.5649, 0.2153, 0.956], ["O", "1a", 0.6136, 0.3153, 0.2379], ["O", "1a", 0.6193, 0.8575, 0.0993], ["O", "1a", 0.6227, 0.4837, 0.6161], ["O", "1a", 0.7397, 0.9277, 0.3769], ["O", "1a", 0.7408, 0.1328, 0.6862], ["O", "1a", 0.7539, 0.5849, 0.8935], ["O", "1a", 0.9361, 0.7243, 0.3154], ["O", "1a", 0.9395, 0.5388, 0.1516], ["O", "1a", 0.9429, 0.3846, 0.4883], ["O", "1a", 0.9662, 0.8231, 0.873]], "relaxed_in": "r²SCAN", "starting_structure": "a calculated one from the Materials Project"}, "ground_state": {"method": "r²SCAN", "program": "dft", "energy_above_hull_meV_per_atom": 82, "band_gap_eV": 0.96, "band_gap_with_spin_orbit_eV": 0.97, "magnetic_order": "ferromagnetic", "kind_of_order_is_decided_in_this_method": false}, "notes_on_the_results": {"notes": ["Under pressure the structure rearranges, with atoms moving by up to 0.14 Å, so the numbers that follow may be far off, and don't count as results. With 2% less and more volume (steps of 0.02 in ln V), and the shape and atoms relaxed, in the same magnetic order, the pressure changes by +0.91 and −0.73 GPa, which is a bulk modulus of 41.1 GPa. Each 1% of volume changes a by 0.70%, b by 0.11% and c by 0.18%, and the angles too. The r²SCAN gap changes by −134 meV when squeezed and by +124 meV when stretched, so dE/d ln V is 6.44 eV and dE/dP is −156.8 meV per GPa. The least direct gap changes by −81 meV when squeezed and by +94 meV when stretched. Those make no single slope. The squeezed side alone gives a dE/d ln V of 4.06 eV and the stretched side 4.69, and neither counts as a result. The moments are too weak for a slope, at 0.029 μB per atom. From the squeezed cell to the stretched one, the integral of the spin density's size is 0.029, 0.029 and 0.029 μB per atom.", "Its elastic constants didn't settle whether the structure is mechanically stable, and these results are for it with its symmetry kept.", "The remaining notes are on the crystal's structure and ground state.", "The crystal's relaxation began in space group P3 with 41 atoms in the primitive cell, and didn't keep that symmetry.", "The magnetic order is undecided, since the lowest states are too close to rank with confidence.", "The gap depends on the order: in r²SCAN and on the same k-points, another state, with opposed spins and no net moment, has a gap that is 0.05 eV wider."]}, "run_times": {"this_property": ["r²SCAN relaxation in a fixed cell, 11 runs (82 atoms, 36 k-points, spin-polarised): from 10 min (6 steps) to 22 min (9 steps) on 16 vCPUs (AMD EPYC), summing to 2.7 h.", "r²SCAN single point, 3 runs (41 atoms, 72 k-points, spin-polarised): 98 s to 2.0 min each on 16 vCPUs (AMD EPYC), summing to 5.4 min.", "r²SCAN single point with band energies, 3 runs (41 atoms, 72 k-points, bands at 65 k-points, spin-polarised): 2.4 to 3.0 min each on 16 vCPUs (AMD EPYC), summing to 8.4 min.", "Together these used 48 vCPU-hours."]}}